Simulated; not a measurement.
{"formula": "LaRh2Al9", "space_group": "P6/mmm", "property": "orbital make-up of the electronic states", "method": {"name": "r²SCAN, with Löwdin's projections of the states", "program": "our DFT code", "known_error": "In our tests on 61 crystals, our DFT code and VASP agreed within 0.05 eV on a centre and 1 point on a share nine times in ten, but another choice of orbitals often changes a share by 10 to 60% of itself, and typically moves a centre by 0.1 eV, or by 0.3 for an early metal's d and 0.7 for a metal's p."}, "notes": ["Our DFT code projects the states on free atoms' orbitals, made orthogonal by Löwdin's method, and our own script averages over energy, so counts and shares are approximate.", "A shell's centre is the mean energy of the middle 80% of its filled states, over all its element's atoms, and its marks are the means around their 10% and 90% points. Its count includes its share of the bonds, so a formally empty shell has one too.", "Energies are from the Fermi level, and states are counted down to −12 eV, or −17 for La 5d and Al 3p. A shell may have gaps between its marks, so its centre is a mean and needn't be a level. Weight in a distant band can pull a mark far out, and the centre too.", "Densities of states are of both spins, and are converged to about 5%, except beside narrow peaks and in dips. Those at the Fermi level are averaged over about 0.1 eV, so beside a steep edge they take in its tail.", "The rest of the states lies in shells that aren't named, such as most elements' outer s, or in no orbital, as between the atoms. Most metals' empty p shells aren't projected on, so their neighbours' counts and shares take in part of that weight.", "The d shell of La is wide enough to take in part of the neighbours' states, so its weight in the filled states and at the Fermi level can be too high.", "The f shell of La is empty in the free atom, so its count is mixed in from other states, and its weight in the filled states and at the Fermi level depends much on the projection."], "structure": {"cell": {"a": 8.018, "c": 3.969}, "sites": [["La", "1a", 0, 0, 0], ["Rh", "2c", "1/3", "2/3", 0], ["Al", "3f", 0.5, 0, 0], ["Al", "6m", 0.2093, 0.4186, 0.5]], "relaxed_in": "r²SCAN", "starting_structure": "a calculated one from the Alexandria database"}, "values": {"filled_shells": {"La 5d": {"electrons_per_atom": 2.0, "centre_eV": -2.59, "lower_mark_eV": -5.9, "upper_mark_eV": -0.4}, "La 4f": {"electrons_per_atom": 0.2, "centre_eV": -1.61, "lower_mark_eV": -3.6, "upper_mark_eV": -0.4}, "Rh 4d": {"electrons_per_atom": 8.5, "centre_eV": -4.32, "lower_mark_eV": -5.9, "upper_mark_eV": -2.3}, "Al 3p": {"electrons_per_atom": 2.1, "centre_eV": -4.03, "lower_mark_eV": -8.1, "upper_mark_eV": -1.2}}, "states_at_the_fermi_level_per_eV_per_atom": 0.27, "mean_states_per_eV_per_atom_in_ranges_from_the_fermi_level": {"−1.5 to 0 eV": 0.25, "−0.3 to 0 eV": 0.14, "0 to 0.3 eV": 0.51, "0 to 1.5 eV": 1.05}, "shares_at_the_fermi_level_percent": {"Al 3p": 28, "La 5d": 25, "Rh 4d": 15, "La 4f": 5, "the rest": 27}, "states_at_the_fermi_level_per_eV_per_atom_of_its_element": {"La 5d": 0.83, "La 4f": 0.15, "Rh 4d": 0.25, "Al 3p": 0.1}}, "ground_state": {"method": "r²SCAN", "program": "our DFT code", "energy_above_hull_meV_per_atom": 63, "magnetic_order": "none"}, "notes_on_the_results": {"notes": ["Within 1.5 eV of the Fermi level the density of states, per eV and atom and averaged over about 0.1 eV, is highest (2.46) at +1.40 eV. Within 1.5 eV of the Fermi level it is lowest (0.13) at −0.20 eV.", "The remaining notes are on the crystal's structure and ground state.", "Another structure of this formula, one from Alexandria in space group I4_1/amd, lies 53 meV per atom below the crystal."]}, "run_times": {"this_property": ["Our DFT code, r²SCAN single point with density of states (12 atoms, 225 k-points, 1,700-point k-mesh for the density of states): 20 s on 16 vCPUs (Intel Xeon)."]}}